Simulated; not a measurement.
{"formula": "NaSn2(PO4)3", "space_group": "R-3c", "property": "point defect", "of": {"defect": "Sb on Sn's site"}, "method": {"name": "HSE06 supercell at one k-point, with the atoms held where r²SCAN left them after a search in PBEsol, and corrected for its size", "program": "VASP 6.6.1, with our DFT code for the band gap and the permittivities, and pydefect 0.10.1 for the correction"}, "notes": ["Charges from +1 to −1 were calculated, in a supercell of 108 atoms whose images lie 8.9 Å apart. There, at one mean-value k-point, away from Γ, VASP relaxed eleven defect structures with PBEsol, and then, with r²SCAN, the best at each charge that the defect held. A relaxation stops, often at its first step in the second functional, once it is predicted to gain under 4 meV more in the first or 8 meV in the second, and that gain is counted. One that runs out of steps may have up to 50 meV left. The size correction (after Kumagai and Oba) uses a static permittivity of 6.2 to 6.7 by axis.", "VASP then ran HSE06 on three of the defect's structures and on the perfect cell, with the atoms held. Those are the states that were stable in r²SCAN or might become so, and the hybrid hasn't tested any other charge. The valence-band top is the perfect cell's highest level, moved by r²SCAN's step from its k-point to the true top, and the gap of 5.4 eV is HSE06's by our DFT code. These values leave out spin–orbit coupling, which hardly changes the ground state's gap.", "Only the nearest neighbours are listed, so longer bonds may be left out.", "The remaining notes are on the crystal's structure and ground state.", "The gap in r²SCAN is typically 20 to 30% too narrow, by our tests."], "caution": "Some of these results are doubtful; see the notes after them.", "values": {"host_band_gap_eV": 5.36, "stable_charges": [1, -1], "transition_levels": [{"charges": "+1/-1", "above_valence_band_eV": 3.49, "below_conduction_band_eV": 1.87}]}, "structure": {"cell": {"a": 8.673, "c": 22.231}, "sites": [["Na", "6b", 0, 0, 0], ["Sn", "12c", 0, 0, 0.1452], ["P", "18e", 0.2926, 0, 0.25], ["O", "36f", 0.0182, 0.2053, 0.1929], ["O", "36f", 0.0222, 0.1887, 0.9146]], "relaxed_in": "r²SCAN", "starting_structure": "a calculated one from the Materials Project"}, "ground_state": {"method": "r²SCAN", "program": "our DFT code", "energy_above_hull_meV_per_atom": 0, "magnetic_order": "none"}, "notes_on_the_results": {"notes": ["As the Fermi level rises through the gap, the defect's charge goes from +1 to −1. (+1/−1) lies 3.49 eV above the valence-band top and 1.87 eV below the conduction-band bottom. It takes more than one electron at once (negative U), and there the charge 0 lies 0.22 eV higher.", "Counting from the valence-band top, the study from r²SCAN's energies, in the same gap, has (+1/−1) at 3.41 eV.", "At a charge of +1, it has 6 O at 1.95 to 1.97 Å, where Sn had 6 O at 2.01 to 2.04 Å. At a charge of −1, it has 6 O at 2.14 to 2.51 Å, where Sn had 6 O at 2.01 to 2.04 Å, and 3 O atoms have moved 0.8 Å off their sites.", "HSE06 often makes so wide a gap too narrow, by a few tenths of an eV or, in the widest, by over 2 eV, so levels may lie further from one edge or both than is given, and one just inside the true gap may be missed.", "Another form of this crystal is 1 meV per atom lower, so this one may be unstable to a distortion that this supercell can't hold."], "on_the_method": {"known_error": "Twenty donors' levels were 0.13 eV from measured ones on average, but the eight deeper than 0.1 eV were 0.3 off and the worst 1.2."}}, "run_times": {"this_property": ["Our DFT code, r²SCAN single point (36 atoms, 25 k-points): 17 s on 4 vCPUs (Intel Xeon).", "Our DFT code, HSE06 single point (36 atoms, 16 k-points): 93 s on 16 vCPUs (Intel Xeon).", "Our DFT code, r²SCAN single point with band energies (36 atoms, 50 k-points, bands at 4 k-points): 30 s on 16 vCPUs (Intel Xeon).", "Our DFT code, r²SCAN DFPT Γ-point phonons, permittivity and Born charges with their ground state (36 atoms, 25 k-points, further k-points of its own for the field's response): 47 s on 16 vCPUs (AMD EPYC).", "pydefect, finite-size charge corrections, 12 runs: 2 to 4 s each on 4 vCPUs (AMD EPYC), summing to 31 s.", "Its runs, timed or not, include those on the perfect crystal, and the semilocal search for the defect's structures."]}}